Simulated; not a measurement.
{"formula": "ScRuAl", "space_group": "Pnma", "property": "optical response and colour of a metal", "method": {"name": "r²SCAN", "program": "dft", "known_error": "In our tests on 21 metals, its reflectance near 633 nm missed the measured one by 4 percentage points in the median, but by 19 to 28 in copper, TiN and AuAl₂, and in an earlier test by 38 in VN."}, "notes": ["The spectrum is that of independent particles, without local fields or spin–orbit coupling. The free electrons' damping isn't calculated, but taken as 0.1 eV. The transitions between bands are smeared by 0.1 eV, and their lifetimes, which would smooth peaks and dips, are left out.", "A reflectance is a flat surface's at normal incidence, and the colour is that of its mirror reflection in daylight. They and ε are means over polarisations. The film is free-standing and has that mean ε, and the sunlight is AM1.5G. The sphere is far smaller than the wavelength, and a value for a range is a mean over photon energy. The dip is the lowest clear local minimum from 390 to 750 nm, and its place is only rough.", "The lowest plasmon is taken as the first energy at which ε₁ rises through zero with an ε₂ under 2, or under 5 if that zero is sharp. The strongest peak of energy loss can lie far higher. Over 8 eV ε₁ often grazes zero, so the plasmon can be many eV wide, and another zero could have counted. Its energy hasn't been tested against measurement."], "caution": "The crystal's structure or ground state is in some doubt; see the notes after the results.", "structure": {"cell": {"a": 6.528, "b": 3.886, "c": 7.96}, "sites": [["Sc", "4c", 0.0336, 0.25, 0.167], ["Ru", "4c", 0.2651, 0.25, 0.8523], ["Al", "4c", 0.1391, 0.25, 0.547]], "relaxed_in": "r²SCAN", "starting_structure": "a calculated one from the Alexandria database"}, "values": {"unscreened_plasma_energy_of_free_electrons_eV": 3.98, "least_unscreened_plasma_energy_over_polarisations_eV": 3.27, "polarisation_of_plasmon_and_onset": "along b", "lowest_plasmon_eV": 16.02, "interband_onset_eV": null, "reflectance_percent": {"450 nm": 60, "550 nm": 56, "633 nm": 54, "650 nm": 55}, "permittivity_at_633_nm": {"ε1": 2.3, "ε2": 22}, "dip_in_reflectance": {"wavelength_nm": 610, "reflectance_percent": 54}, "interband_ε2": {"0.5 eV": 54, "0.75 eV": 39, "1 eV": 40, "1.25 eV": 32, "1.5 eV": 29, "2 eV": 22, "3 eV": 17, "5 eV": 7.5}, "colour_CIELAB": {"L*": 80, "a*": 0, "b*": -4, "C*": 4}, "sunlight_absorbed_by_an_opaque_piece_percent": 40, "daylight_through_a_10_nm_film_percent": 18, "width_of_hyperbolic_range_eV": 0.0, "absorption_of_a_small_sphere_in_water_um2_per_um3": {"400 to 700 nm": 12, "700 to 1350 nm": 4.7}, "mean_interband_ε2_from_800_to_2500_nm": 37}, "ground_state": {"method": "r²SCAN", "program": "dft", "energy_above_hull_meV_per_atom": 58, "magnetic_order": "none"}, "notes_on_the_results": {"notes": ["The free electrons' plasma energy is 3.98 eV (3.3 along a, 5.0 along b and 3.5 along c). The plasmon is given for light polarised along b, where the crystal conducts best. That polarisation's ε₁ first rises through zero at 0.86 eV, but with an ε₂ of 42 that is too damped to count as a plasmon. The lowest zero that is sharp, or has little loss, is the plasmon at 16.02 eV.", "For light polarised along b, the ε₂ of the transitions between bands is already over 1 at 0.3 eV, the lowest energy that is looked at, so no onset is given. A clear window, in which it stays under 1 just above the plasmon, is looked for only where the plasmon lies under 5 eV.", "At 633 nm, by axis, ε is 0.05 + 22i along a, −3.7 + 23i along b and 11 + 20i along c. Depending on the polarisation, it reflects 55% along a, 59% along b and 49% along c, a contrast of 10 points.", "The absorption of a small sphere of it in water has no strong, clear peak between 0.5 and 5 eV, but rises to 71 μm² per μm³ by 5 eV. The sphere's plasmon needs ε₁ near −3.5 and a small ε₂.", "From 0.76 eV to 2.51 eV, ε₁ is negative for one polarisation and positive for another. But to count as hyperbolic it has to be larger in size than ε₂ in both, and no such range is 0.05 eV wide. Within that stretch it comes nearest at 1.88 eV, where ε is −1.5 + 23i along a, −4.3 + 25i along b and 8.9 + 19i along c.", "The remaining notes are on the crystal's structure and ground state.", "Another structure of this formula, one from OQMD in space group I4mm, lies 56 meV per atom below the crystal."]}, "run_times": {"this_property": ["r²SCAN single point with independent-particle optics (12 atoms, 320 k-points, 160-point k-mesh for the optics, 165 bands, k·p interpolation between the k-points): 2.4 min on 4 vCPUs (Intel Xeon)."]}}